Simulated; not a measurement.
{"formula": "CdSnP2", "space_group": "I-42d", "property": "point defect", "of": {"defect": "P on Sn's site"}, "method": {"name": "r²SCAN+rVV10 supercell at one k-point, searched from several starting structures in PBEsol, corrected for its size, and set against HSE06's band edges", "program": "VASP 6.6.1, with our DFT code for the band edges and the permittivity, and pydefect 0.10.1 for the correction", "known_error": "This sort of defect wasn't checked systematically, but donors' levels deeper than 0.1 eV were 0.4 eV from measured ones on average, and anion vacancies' 0.6 eV; formation energies were 0.5 eV off for Schottky and Frenkel pairs, nearly all in halides, and a like calculation of neutral oxygen vacancies was 0.8 eV off."}, "notes": ["Charges from +1 to −1 were calculated, in a supercell of 48 atoms whose images lie 11.0 Å apart. There, at one mean-value k-point, away from Γ, VASP relaxed nine defect structures with PBEsol, and then, with r²SCAN+rVV10, the best at each charge that the defect held. A relaxation stops, often at its first step in the second functional, once it is predicted to gain under 4 meV more in the first or 8 meV in the second, and that gain is counted. One that runs out of steps may have up to 50 meV left. The size correction (after Kumagai and Oba) uses a static permittivity of 13.2 to 13.4 by axis.", "A DX centre isn't ruled out, since the search has missed that deep state of charge −1 in other such donors. Only the nearest neighbours are listed, so longer bonds may be left out."], "caution": "The crystal's structure or ground state is in some doubt; see the notes after the results.", "values": {"host_band_gap_eV": 1.2, "stable_charges": [1, 0], "further_charges_may_be_stable": true, "transition_levels": [{"charges": "+1/0", "above_valence_band_eV": 1.19, "below_conduction_band_eV": 0.01, "kind": "shallow donor"}], "formation_energy_with_fermi_level_at_valence_band_top_eV": {"+1": 0.3, "0": 1.5, "-1": 3.07}, "formation_energy_with_fermi_level_in_mid_gap_eV": 0.91, "growth_for_these_energies": {"favours_the_defect": "most", "chemical_potentials_from_elements_at_0_K_eV": {"P": -0.07, "Sn": -0.12}, "in_equilibrium_with": ["solid CdP₂ from the Materials Project", "solid CdP₄ from the Materials Project"]}, "opposite_growth": {"chemical_potentials_from_elements_at_0_K_eV": {"P": -0.33, "Sn": 0.0}, "in_equilibrium_with": ["elemental Cd", "elemental Sn"], "adds_to_formation_energy_eV": 0.38}}, "structure": {"cell": {"a": 5.91, "c": 11.553}, "sites": [["Cd", "4a", 0, 0, 0], ["Sn", "4b", 0, 0, 0.5], ["P", "8d", 0.2571, 0.25, 0.125]], "relaxed_in": "r²SCAN+rVV10", "starting_structure": "a calculated one from the Materials Project"}, "ground_state": {"method": "r²SCAN+rVV10", "program": "our DFT code", "energy_above_hull_meV_per_atom": 0, "magnetic_order": "none"}, "notes_on_the_results": {"notes": ["Aligned by the mean electrostatic potential, HSE06's valence-band top lies 0.24 eV below r²SCAN+rVV10's, and its conduction-band bottom 0.15 eV above r²SCAN+rVV10's, whose gap is 0.81 eV with the supercell's settings. These values leave out spin–orbit coupling, which hardly changes the ground state's gap. Unless it is said below, a deep level stays put while those edges move, so its depth changes by that edge's shift.", "The level (+1/0) is shallow: no deeper state of its electron was found by a search that began in PBEsol, and a hydrogen-like model with a calculated band mass of 0.097 free-electron masses binds it by under 0.01 eV. No negative state was found to be stable in the gap (though the crossing (+1/−1) lies only 0.18 eV inside the conduction band).", "At a charge of +1, it has 4 P at 2.23 Å, where Sn had 4 P at 2.52 Å.", "At a charge of −1 it or the atoms near it can rearrange, but the best such structure that was found misses being stable by 0.37 eV where it comes nearest: it has 4 P at 2.27 to 2.54 Å, where Sn had 4 P at 2.52 Å, and lies 0.3 Å off the site.", "The remaining notes are on the crystal's structure and ground state.", "At its size, the gap in r²SCAN+rVV10 is typically 20 to 40% too narrow, by our tests, and can be under half the real one."]}, "run_times": {"this_property": ["Our DFT code, r²SCAN single point, 2 runs (8 atoms): 8 s (75 k-points) and 13 s (200 k-points) on 4 vCPUs (AMD EPYC).", "Our DFT code, r²SCAN single point with band energies, 3 runs (8 atoms): from 8 s (5×5×5 k-mesh, bands at 4 k-points) to 20 s (147 k-points, bands at 70 k-points) on 4 vCPUs (AMD EPYC), summing to 37 s.", "Our DFT code, HSE06 single point (8 atoms, 75 k-points): 27 s on 16 vCPUs (AMD EPYC).", "Our DFT code, r²SCAN DFPT Γ-point phonons, permittivity and Born charges with their ground state (8 atoms, 147 k-points, 147-point k-mesh for the density and further k-points of its own for the field's response): 46 s on 16 vCPUs (AMD EPYC).", "pydefect, finite-size charge corrections, 11 runs: 2 to 3 s each on 4 vCPUs (AMD EPYC), summing to 26 s.", "Its runs, timed or not, include those on the perfect crystal, and any on an element, but not those behind its hull of competing phases."]}}